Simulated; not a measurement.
{"formula": "Y3Ag2Ge4", "space_group": "C2/m", "property": "optical response and colour of a metal", "method": {"name": "r²SCAN", "program": "dft", "known_error": "In our tests on 21 metals, its reflectance near 633 nm missed the measured one by 4 percentage points in the median, but by 19 to 28 in copper, TiN and AuAl₂, and in an earlier test by 38 in VN."}, "notes": ["The spectrum is that of independent particles, without local fields or spin–orbit coupling. The free electrons' damping isn't calculated, but taken as 0.1 eV. The transitions between bands are smeared by 0.1 eV, and their lifetimes, which would smooth peaks and dips, are left out.", "A reflectance is a flat surface's at normal incidence, and the colour is that of its mirror reflection in daylight. They and ε are means over polarisations. The film is free-standing and has that mean ε, and the sunlight is AM1.5G. The sphere is far smaller than the wavelength, and a value for a range is a mean over photon energy.", "r²SCAN puts the filled d bands of Ag too high, so any transitions from them begin too low, in a true metal by some tenths of an eV.", "The lowest plasmon is taken as the first energy at which ε₁ rises through zero with an ε₂ under 2, or under 5 if that zero is sharp. The strongest peak of energy loss can lie far higher. Over 8 eV ε₁ often grazes zero, so the plasmon can be many eV wide, and another zero could have counted. Its energy hasn't been tested against measurement."], "caution": "The crystal's structure or ground state is in some doubt; see the notes after the results.", "structure": {"cell": {"a": 10.808, "b": 4.389, "c": 8.343, "beta": 105.19}, "sites": [["Y", "2a", 0, 0, 0], ["Y", "4i", 0.3399, 0, 0.3263], ["Ag", "4i", 0.3801, 0, 0.7137], ["Ge", "4i", 0.0611, 0, 0.393], ["Ge", "4i", 0.2884, 0, 0.9586]], "relaxed_in": "r²SCAN", "starting_structure": "a guess, made by putting other elements into a structure that a learned potential had relaxed, and scaling its cell"}, "values": {"unscreened_plasma_energy_of_free_electrons_eV": 3.33, "least_unscreened_plasma_energy_over_polarisations_eV": 2.22, "polarisation_of_plasmon_and_onset": "in the direction in which the crystal conducts best", "lowest_plasmon_eV": 14.39, "interband_onset_eV": null, "reflectance_percent": {"450 nm": 50, "550 nm": 50, "633 nm": 51, "650 nm": 50}, "permittivity_at_633_nm": {"ε1": 4.8, "ε2": 21}, "interband_ε2": {"0.5 eV": 34, "0.75 eV": 26, "1 eV": 27, "1.25 eV": 26, "1.5 eV": 19, "2 eV": 20, "3 eV": 14, "5 eV": 8.5}, "colour_CIELAB": {"L*": 76, "a*": 1, "b*": 0, "C*": 1}, "sunlight_absorbed_by_an_opaque_piece_percent": 47, "daylight_through_a_10_nm_film_percent": 24, "width_of_hyperbolic_range_eV": 0.0, "absorption_of_a_small_sphere_in_water_um2_per_um3": {"400 to 700 nm": 14, "700 to 1350 nm": 5.4}, "mean_interband_ε2_from_800_to_2500_nm": 26}, "ground_state": {"method": "r²SCAN", "program": "dft", "energy_above_hull_meV_per_atom": 61, "magnetic_order": "none"}, "notes_on_the_results": {"notes": ["The free electrons' plasma energy is 3.33 eV (4.0 along b, 3.5 at 27° from a and 2.2 at 42° from c). The plasmon is given for light polarised in the direction in which the crystal conducts best. That polarisation's ε₁ first rises through zero at 0.91 eV, but with an ε₂ of 35 that is too damped to count as a plasmon. The lowest zero that is sharp, or has little loss, is the plasmon at 14.39 eV.", "For light polarised in the direction in which the crystal conducts best, the ε₂ of the transitions between bands is already over 1 at 0.3 eV, the lowest energy that is looked at, so no onset is given. A clear window, in which it stays under 1 just above the plasmon, is looked for only where the plasmon lies under 5 eV.", "At 633 nm, depending on the polarisation, the reflectance runs from 47 to 55%, a contrast of 8 points.", "The absorption of a small sphere of it in water has no strong, clear peak between 0.5 and 5 eV, but rises to 61 μm² per μm³ by 5 eV. The sphere's plasmon needs ε₁ near −3.5 and a small ε₂.", "From 3.20 eV to 4.41 eV, ε₁ is negative for one polarisation and positive for another, and that is the widest of several such stretches. But to count as hyperbolic it has to be larger in size than ε₂ in both, and no such range is 0.05 eV wide. Within that stretch it comes nearest at 4.05 eV, where ε is −1.5 + 13i along b and 1.5 + 13i at 13° from a.", "The remaining notes are on the crystal's structure and ground state.", "Started from a learned potential's guess instead, DFT relaxes the crystal into another form, with space group C2/m and 20.96 Å³ per atom, which is 3 meV per atom lower."]}, "run_times": {"this_property": ["r²SCAN single point with independent-particle optics (9 atoms, 384 k-points, 134 bands, k·p interpolation between the k-points): 84 s on 16 vCPUs (Intel Xeon)."]}}